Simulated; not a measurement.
{"material": "amorphous Be₀.₇Hf₀.₃O₁.₃ on 4H-SiC", "family": "amorphous insulators on GaN and silicon carbide", "design": {"channel": "4H-SiC", "host": "Be", "guest": "Hf", "share": 0.3, "nitrogen": 0}, "what": "one periodic stack of amorphous Be₀.₇Hf₀.₃O₁.₃ and 4H-SiC(0001), with two interfaces", "formula": "Be35Hf15C120H24O77Si120", "method": "Quenched from the melt with the learned potential PET-MAD, and partly relaxed in r²SCAN with the channel's inner planes held. The barriers use this stack's line-up, HSE06 edges for the channel, and dielectric-dependent PBE0 edges for the vibrating glass. The channel is two mirrored halves, whose backs are capped with hydrogen and face each other across a gap.", "check_against_measurements": {"summary": "Barriers for holes were compared with 18 photoemission values from three groups, mostly of simple oxides on GaN. A change of insulator within one group's values was 0.63 eV off, against 1.03 eV for predicting no change, but among the metal oxides alone it was hardly better than predicting no change. Barriers for electrons failed the same check (1.6 eV off, no better than no change), and oxynitrides, the interface's own dipole and the other properties are unchecked.", "properties": {"barrier for holes": {"bar": "missed, with an error in a change of 0.63 eV, where 0.5 was allowed and predicting no change gives 1.03", "least_change_taken_as_resolved": "0.65 eV"}}, "failed": {"barrier for electrons": "an error in a change of 1.63 eV, against a bar of 0.50 and 1.60 for predicting no change"}}, "known_limit": "Against 12 measured cases on GaN and SiC, ten of this method's conduction edges were within about 0.8 eV, as often high as low. MgO's was about 3 eV too low, and that of an oxide of Al and Ti 1.5 eV too high. So a change in the barrier for electrons between insulators was no better than predicting none.", "caveats": ["By our own rule, a cell is partly crystallised if its cations' strongest Bragg peak is over half a perfect crystal's. Glassy ones have 0.15 to 0.4 of it, and some lie between.", "The hybrid's gaps of these glasses can miss those of real films by about 2 eV either way. Silica's is 9.9 eV against a measured 8.9 (Afanas'ev and Stesmans, 2000), and MgO's barriers on GaN are 2.3 eV for holes and 0.1 for electrons, against a measured 1.2 and 2.8 (Supardan and colleagues, 2019)."], "quench_ps": 14.4, "partly_crystallised": false, "strongest_bragg_peak_of_the_cations": 0.159, "barriers_ev": {"electrons": 1.531, "holes": 2.443}, "r2scan_gap_at_one_k_point_ev": 2.319, "largest_force_left_ev_angstrom": 0.123, "structure_from_learned_potential": {"lattice_angstrom": [[9.228, 5.328, 0.0], [-9.228, 5.328, 0.0], [0.0, 0.0, 43.773]], "sites_fractional": [["Si", 0.0013, 0.5016, 0.6268], ["Si", 0.1626, 0.8334, 0.6245], ["Si", 0.9953, 0.9975, 0.6253], ["Si", 0.1619, 0.3314, 0.6271], ["Si", 0.3289, 0.6695, 0.628], ["Si", 0.3327, 0.1662, 0.6173], ["Si", 0.5067, 0.5029, 0.6274], ["Si", 0.6654, 0.832, 0.6269], ["Si", 0.4971, 0.9991, 0.6273], ["Si", 0.6707, 0.3347, 0.6282], ["Si", 0.8357, 0.6698, 0.6275], ["Si", 0.8325, 0.1649, 0.6263], ["C", 0.1659, 0.6686, 0.611], ["C", 0.3317, 0.999, 0.6105], ["C", 0.1647, 0.1659, 0.6115], ["C", 0.3338, 0.5006, 0.6146], ["C", 0.4985, 0.8328, 0.6128], ["C", 0.5016, 0.333, 0.6122], ["C", 0.6693, 0.6683, 0.6118], ["C", 0.8311, 0.9985, 0.6113], ["C", 0.6652, 0.1664, 0.6132], ["C", 0.8334, 0.5016, 0.6127], ["C", 0.9979, 0.8336, 0.6111], ["C", 0.9984, 0.3331, 0.6116], ["Si", 0.1664, 0.6666, 0.5685], ["Si", 0.3332, 0.999, 0.5673], ["Si", 0.1656, 0.1666, 0.5676], ["Si", 0.3335, 0.5009, 0.5699], ["Si", 0.4998, 0.833, 0.5693], ["Si", 0.5013, 0.3342, 0.5681], ["Si", 0.6673, 0.6674, 0.5689], ["Si", 0.8323, 0.9992, 0.5685], ["Si", 0.6668, 0.1668, 0.5694], ["Si", 0.8335, 0.5004, 0.5693], ["Si", 0.9986, 0.8324, 0.5683], ["Si", 0.9997, 0.3337, 0.5689], ["C", 0.1667, 0.5, 0.5543], ["C", 0.3333, 0.8333, 0.5543], ["C", 0.1667, 1.0, 0.5543], ["C", 0.3333, 0.3333, 0.5543], ["C", 0.5, 0.6667, 0.5543], ["C", 0.5, 0.1667, 0.5543], ["C", 0.6667, 0.5, 0.5543], ["C", 0.8333, 0.8333, 0.5543], ["C", 0.6667, 1.0, 0.5543], ["C", 0.8333, 0.3333, 0.5543], ["C", 0.0, 0.6667, 0.5543], ["C", 0.0, 0.1667, 0.5543], ["Si", 0.1667, 0.5, 0.511], ["Si", 0.3333, 0.8333, 0.511], ["Si", 0.1667, 1.0, 0.511], ["Si", 0.3333, 0.3333, 0.511], ["Si", 0.5, 0.6667, 0.511], ["Si", 0.5, 0.1667, 0.511], ["Si", 0.6667, 0.5, 0.511], ["Si", 0.8333, 0.8333, 0.511], ["Si", 0.6667, 1.0, 0.511], ["Si", 0.8333, 0.3333, 0.511], ["Si", 0.0, 0.6667, 0.511], ["Si", 0.0, 0.1667, 0.511], ["C", 0.1667, 0.6667, 0.4966], ["C", 0.3333, 0.0, 0.4966], ["C", 0.1667, 0.1667, 0.4966], ["C", 0.3333, 0.5, 0.4966], ["C", 0.5, 0.8333, 0.4966], ["C", 0.5, 0.3333, 0.4966], ["C", 0.6667, 0.6667, 0.4966], ["C", 0.8333, 0.0, 0.4966], ["C", 0.6667, 0.1667, 0.4966], ["C", 0.8333, 0.5, 0.4966], ["C", 0.0, 0.8333, 0.4966], ["C", 0.0, 0.3333, 0.4966], ["Si", 0.1667, 0.6667, 0.4535], ["Si", 0.3333, 0.0, 0.4535], ["Si", 0.1667, 0.1667, 0.4535], ["Si", 0.3333, 0.5, 0.4535], ["Si", 0.5, 0.8333, 0.4535], ["Si", 0.5, 0.3333, 0.4535], ["Si", 0.6667, 0.6667, 0.4535], ["Si", 0.8333, 0.0, 0.4535], ["Si", 0.6667, 0.1667, 0.4535], ["Si", 0.8333, 0.5, 0.4535], ["Si", 0.0, 0.8333, 0.4535], ["Si", 0.0, 0.3333, 0.4535], ["C", 1.0, 0.5, 0.4392], ["C", 0.1667, 0.8333, 0.4392], ["C", 0.0, 0.0, 0.4392], ["C", 0.1667, 0.3333, 0.4392], ["C", 0.3333, 0.6667, 0.4392], ["C", 0.3333, 0.1667, 0.4392], ["C", 0.5, 0.5, 0.4392], ["C", 0.6667, 0.8333, 0.4392], ["C", 0.5, 1.0, 0.4392], ["C", 0.6667, 0.3333, 0.4392], ["C", 0.8333, 0.6667, 0.4392], ["C", 0.8333, 0.1667, 0.4392], ["Si", 1.0, 0.5, 0.396], ["Si", 0.1667, 0.8333, 0.396], ["Si", 0.0, 0.0, 0.396], ["Si", 0.1667, 0.3333, 0.396], ["Si", 0.3333, 0.6667, 0.396], ["Si", 0.3333, 0.1667, 0.396], ["Si", 0.5, 0.5, 0.396], ["Si", 0.6667, 0.8333, 0.396], ["Si", 0.5, 1.0, 0.396], ["Si", 0.6667, 0.3333, 0.396], ["Si", 0.8333, 0.6667, 0.396], ["Si", 0.8333, 0.1667, 0.396], ["C", 0.1667, 0.6667, 0.3816], ["C", 0.3333, 0.0, 0.3816], ["C", 0.1667, 0.1667, 0.3816], ["C", 0.3333, 0.5, 0.3816], ["C", 0.5, 0.8333, 0.3816], ["C", 0.5, 0.3333, 0.3816], ["C", 0.6667, 0.6667, 0.3816], ["C", 0.8333, 0.0, 0.3816], ["C", 0.6667, 0.1667, 0.3816], ["C", 0.8333, 0.5, 0.3816], ["C", 0.0, 0.8333, 0.3816], ["C", 0.0, 0.3333, 0.3816], ["H", 0.1667, 0.6667, 0.3571], ["H", 0.3333, 0.0, 0.3571], ["H", 0.1667, 0.1667, 0.3571], ["H", 0.3333, 0.5, 0.3571], ["H", 0.5, 0.8333, 0.3571], ["H", 0.5, 0.3333, 0.3571], ["H", 0.6667, 0.6667, 0.3571], ["H", 0.8333, 0.0, 0.3571], ["H", 0.6667, 0.1667, 0.3571], ["H", 0.8333, 0.5, 0.3571], ["H", 0.0, 0.8333, 0.3571], ["H", 0.0, 0.3333, 0.3571], ["Si", 0.9932, 0.4989, 0.0005], ["Si", 0.1643, 0.8406, 0.9997], ["Si", 0.9967, 0.9994, 0.0004], ["Si", 0.1653, 0.3366, 0.9995], ["Si", 0.3305, 0.6712, 0.0002], ["Si", 0.3333, 0.1742, 0.998], ["Si", 0.4989, 0.5037, 0.0002], ["Si", 0.6666, 0.8341, 0.0015], ["Si", 0.4994, 0.0034, 0.9994], ["Si", 0.6642, 0.3335, 0.0013], ["Si", 0.8292, 0.6673, 0.0011], ["Si", 0.8304, 0.1628, 0.9996], ["C", 0.1627, 0.669, 0.0135], ["C", 0.3343, 0.0059, 0.0134], ["C", 0.1644, 0.1686, 0.0134], ["C", 0.3315, 0.5037, 0.014], ["C", 0.4984, 0.8357, 0.0138], ["C", 0.4987, 0.3369, 0.0143], ["C", 0.6638, 0.6673, 0.0156], ["C", 0.8322, 0.0001, 0.0153], ["C", 0.6656, 0.1664, 0.0143], ["C", 0.8306, 0.5013, 0.0149], ["C", 0.9968, 0.834, 0.015], ["C", 0.997, 0.3332, 0.0138], ["Si", 0.1659, 0.667, 0.0572], ["Si", 0.3337, 0.0017, 0.0569], ["Si", 0.1664, 0.1669, 0.057], ["Si", 0.3331, 0.5008, 0.0574], ["Si", 0.4996, 0.8337, 0.0574], ["Si", 0.4995, 0.3337, 0.0574], ["Si", 0.6661, 0.6666, 0.0581], ["Si", 0.8334, 0.0001, 0.0579], ["Si", 0.6663, 0.1661, 0.0575], ["Si", 0.833, 0.5004, 0.0578], ["Si", 0.9995, 0.8335, 0.0577], ["Si", 0.9995, 0.333, 0.0572], ["C", 0.1667, 0.5, 0.0718], ["C", 0.3333, 0.8333, 0.0718], ["C", 0.1667, 1.0, 0.0718], ["C", 0.3333, 0.3333, 0.0718], ["C", 0.5, 0.6667, 0.0718], ["C", 0.5, 0.1667, 0.0718], ["C", 0.6667, 0.5, 0.0718], ["C", 0.8333, 0.8333, 0.0718], ["C", 0.6667, 1.0, 0.0718], ["C", 0.8333, 0.3333, 0.0718], ["C", 0.0, 0.6667, 0.0718], ["C", 0.0, 0.1667, 0.0718], ["Si", 0.1667, 0.5, 0.115], ["Si", 0.3333, 0.8333, 0.115], ["Si", 0.1667, 1.0, 0.115], ["Si", 0.3333, 0.3333, 0.115], ["Si", 0.5, 0.6667, 0.115], ["Si", 0.5, 0.1667, 0.115], ["Si", 0.6667, 0.5, 0.115], ["Si", 0.8333, 0.8333, 0.115], ["Si", 0.6667, 1.0, 0.115], ["Si", 0.8333, 0.3333, 0.115], ["Si", 0.0, 0.6667, 0.115], ["Si", 0.0, 0.1667, 0.115], ["C", 0.1667, 0.6667, 0.1294], ["C", 0.3333, 0.0, 0.1294], ["C", 0.1667, 0.1667, 0.1294], ["C", 0.3333, 0.5, 0.1294], ["C", 0.5, 0.8333, 0.1294], ["C", 0.5, 0.3333, 0.1294], ["C", 0.6667, 0.6667, 0.1294], ["C", 0.8333, 0.0, 0.1294], ["C", 0.6667, 0.1667, 0.1294], ["C", 0.8333, 0.5, 0.1294], ["C", 0.0, 0.8333, 0.1294], ["C", 0.0, 0.3333, 0.1294], ["Si", 0.1667, 0.6667, 0.1726], ["Si", 0.3333, 0.0, 0.1726], ["Si", 0.1667, 0.1667, 0.1726], ["Si", 0.3333, 0.5, 0.1726], ["Si", 0.5, 0.8333, 0.1726], ["Si", 0.5, 0.3333, 0.1726], ["Si", 0.6667, 0.6667, 0.1726], ["Si", 0.8333, 0.0, 0.1726], ["Si", 0.6667, 0.1667, 0.1726], ["Si", 0.8333, 0.5, 0.1726], ["Si", 0.0, 0.8333, 0.1726], ["Si", 0.0, 0.3333, 0.1726], ["C", 1.0, 0.5, 0.1868], ["C", 0.1667, 0.8333, 0.1868], ["C", 0.0, 0.0, 0.1868], ["C", 0.1667, 0.3333, 0.1868], ["C", 0.3333, 0.6667, 0.1868], ["C", 0.3333, 0.1667, 0.1868], ["C", 0.5, 0.5, 0.1868], ["C", 0.6667, 0.8333, 0.1868], ["C", 0.5, 1.0, 0.1868], ["C", 0.6667, 0.3333, 0.1868], ["C", 0.8333, 0.6667, 0.1868], ["C", 0.8333, 0.1667, 0.1868], ["Si", 1.0, 0.5, 0.2301], ["Si", 0.1667, 0.8333, 0.2301], ["Si", 0.0, 0.0, 0.2301], ["Si", 0.1667, 0.3333, 0.2301], ["Si", 0.3333, 0.6667, 0.2301], ["Si", 0.3333, 0.1667, 0.2301], ["Si", 0.5, 0.5, 0.2301], ["Si", 0.6667, 0.8333, 0.2301], ["Si", 0.5, 1.0, 0.2301], ["Si", 0.6667, 0.3333, 0.2301], ["Si", 0.8333, 0.6667, 0.2301], ["Si", 0.8333, 0.1667, 0.2301], ["C", 0.1667, 0.6667, 0.2445], ["C", 0.3333, 0.0, 0.2445], ["C", 0.1667, 0.1667, 0.2445], ["C", 0.3333, 0.5, 0.2445], ["C", 0.5, 0.8333, 0.2445], ["C", 0.5, 0.3333, 0.2445], ["C", 0.6667, 0.6667, 0.2445], ["C", 0.8333, 0.0, 0.2445], ["C", 0.6667, 0.1667, 0.2445], ["C", 0.8333, 0.5, 0.2445], ["C", 0.0, 0.8333, 0.2445], ["C", 0.0, 0.3333, 0.2445], ["H", 0.1667, 0.6667, 0.2689], ["H", 0.3333, 0.0, 0.2689], ["H", 0.1667, 0.1667, 0.2689], ["H", 0.3333, 0.5, 0.2689], ["H", 0.5, 0.8333, 0.2689], ["H", 0.5, 0.3333, 0.2689], ["H", 0.6667, 0.6667, 0.2689], ["H", 0.8333, 0.0, 0.2689], ["H", 0.6667, 0.1667, 0.2689], ["H", 0.8333, 0.5, 0.2689], ["H", 0.0, 0.8333, 0.2689], ["H", 0.0, 0.3333, 0.2689], ["Be", 0.033, 0.6046, 0.7301], ["O", 0.7757, 0.7579, 0.7941], ["O", 0.0169, 0.5091, 0.6633], ["Be", 0.7039, 0.8215, 0.9027], ["O", 0.7453, 0.324, 0.8403], ["O", 0.3229, 0.1575, 0.723], ["O", 0.7545, 0.7002, 0.8545], ["O", 0.4631, 0.9885, 0.6631], ["O", 0.7907, 0.4019, 0.7789], ["Hf", 0.7531, 0.2794, 0.7408], ["O", 0.7975, 0.5157, 0.9115], ["O", 0.2055, 0.7727, 0.8151], ["Be", 0.3249, 0.6712, 0.733], ["Be", 0.1576, 0.5794, 0.6807], ["Be", 0.2198, 0.9921, 0.7169], ["Be", 0.6034, 0.6889, 0.8583], ["O", 0.1823, 0.1824, 0.9029], ["O", 0.8569, 0.6895, 0.6659], ["O", 0.1536, 0.5737, 0.7171], ["Be", 0.9092, 0.3641, 0.8483], ["Be", 0.4682, 0.8357, 0.8783], ["Hf", 0.9258, 0.8409, 0.8313], ["Hf", 0.6393, 0.7708, 0.7071], ["O", 0.9283, 0.6648, 0.8125], ["O", 0.9254, 0.2299, 0.8569], ["O", 0.4944, 0.9889, 0.9614], ["Hf", 0.7975, 0.969, 0.7761], ["O", 0.1168, 0.6392, 0.9053], ["O", 0.1617, 0.8505, 0.6619], ["O", 0.6697, 0.3245, 0.9645], ["O", 0.2499, 0.3119, 0.8443], ["O", 0.4832, 0.802, 0.7201], ["O", 0.8642, 0.5131, 0.7247], ["Be", 0.2696, 0.6767, 0.8269], ["O", 0.9899, 0.9733, 0.7657], ["O", 0.1387, 0.3002, 0.6633], ["O", 0.3246, 0.3145, 0.7774], ["Hf", 0.3489, 0.347, 0.9289], ["O", 0.5821, 0.7845, 0.8798], ["Be", 0.0801, 0.3932, 0.7311], ["O", 0.3033, 0.9089, 0.7127], ["O", 0.3078, 0.7353, 0.8609], ["O", 0.9953, 0.9921, 0.6627], ["O", 0.3227, 0.6856, 0.9616], ["O", 0.9745, 0.332, 0.9145], ["O", 0.6353, 0.1789, 0.9068], ["O", 0.0756, 0.4081, 0.7683], ["Be", 0.6298, 0.9327, 0.8244], ["O", 0.6799, 0.351, 0.6652], ["Be", 0.2476, 0.8569, 0.8511], ["Be", 0.0166, 0.857, 0.677], ["Be", 0.4751, 0.1739, 0.7251], ["O", 0.4504, 0.2428, 0.8376], ["Hf", 0.359, 0.3685, 0.7336], ["O", 0.3431, 0.549, 0.7495], ["O", 0.8185, 0.9812, 0.9139], ["O", 0.073, 0.7859, 0.8606], ["Be", 0.5414, 0.0386, 0.9262], ["O", 0.0537, 0.6978, 0.7594], ["O", 0.8225, 0.1351, 0.9625], ["O", 0.9791, 0.4842, 0.9627], ["Hf", 0.5562, 0.1585, 0.8617], ["Be", 0.0569, 0.7448, 0.8959], ["O", 0.0441, 0.5244, 0.8477], ["O", 0.5531, 0.0916, 0.7369], ["Be", 0.9334, 0.1172, 0.8343], ["O", 0.1541, 0.2962, 0.7216], ["Hf", 0.4171, 0.3947, 0.8171], ["Be", 0.1575, 0.6114, 0.8733], ["Hf", 0.9807, 0.1589, 0.692], ["Be", 0.0443, 0.6636, 0.8323], ["Be", 0.2355, 0.5041, 0.7763], ["O", 0.3381, 0.2026, 0.9615], ["O", 0.6812, 0.8304, 0.9638], ["O", 0.5794, 0.8666, 0.7915], ["O", 0.9977, 0.0354, 0.86], ["O", 0.306, 0.6762, 0.6649], ["O", 0.1576, 0.8596, 0.9633], ["Hf", 0.6945, 0.5043, 0.6943], ["Be", 0.6573, 0.6703, 0.9522], ["O", 0.2923, 0.4855, 0.9095], ["O", 0.8365, 0.151, 0.6629], ["O", 0.792, 0.9698, 0.8248], ["O", 0.3338, 0.012, 0.867], ["O", 0.5934, 0.3379, 0.7259], ["Hf", 0.2264, 0.1258, 0.8569], ["Be", 0.8245, 0.9877, 0.9505], ["O", 0.8101, 0.163, 0.7718], ["O", 0.5592, 0.9839, 0.8488], ["O", 0.6954, 0.6781, 0.9167], ["O", 0.8164, 0.9622, 0.7242], ["Be", 0.0941, 0.0842, 0.7899], ["O", 0.545, 0.5044, 0.6628], ["Be", 0.6716, 0.6326, 0.8178], ["O", 0.5421, 0.5496, 0.7164], ["Be", 0.9335, 0.8895, 0.733], ["O", 0.7958, 0.7197, 0.7329], ["O", 0.6639, 0.8228, 0.6641], ["O", 0.9903, 0.8067, 0.9173], ["Be", 0.053, 0.8952, 0.9465], ["O", 0.5075, 0.3864, 0.901], ["O", 0.3334, 0.7911, 0.7614], ["Be", 0.1949, 0.765, 0.7785], ["Be", 0.4241, 0.7491, 0.7832], ["Hf", 0.1578, 0.5117, 0.9337], ["O", 0.8069, 0.6639, 0.964], ["Hf", 0.8391, 0.6155, 0.7687], ["Be", 0.6543, 0.519, 0.9034], ["O", 0.9799, 0.9838, 0.9624], ["O", 0.1391, 0.0163, 0.8167], ["O", 0.0553, 0.9137, 0.7108], ["O", 0.5086, 0.5226, 0.9624], ["Be", 0.4035, 0.8349, 0.9443], ["Be", 0.8454, 0.6748, 0.9279], ["Be", 0.9725, 0.2619, 0.7814], ["Hf", 0.8013, 0.3508, 0.9312], ["Be", 0.7223, 0.3948, 0.8105], ["O", 0.6433, 0.4833, 0.8042], ["Be", 0.4336, 0.9195, 0.7323], ["Be", 0.3169, 0.8886, 0.6785], ["O", 0.1799, 0.3591, 0.9621], ["Hf", 0.9824, 0.1595, 0.895], ["O", 0.3142, 0.6078, 0.8029], ["O", 0.52, 0.6011, 0.8309], ["O", 0.4516, 0.8885, 0.9116], ["O", 0.0121, 0.1665, 0.8013], ["O", 0.9183, 0.2846, 0.7174]]}, "structure_after_r2scan": {"lattice_angstrom": [[9.228, 5.328, 0.0], [-9.228, 5.328, 0.0], [0.0, 0.0, 43.773]], "sites_fractional": [["Si", 0.0028, 0.5019, 0.6268], ["Si", 0.1658, 0.8348, 0.6247], ["Si", 0.9986, 0.9993, 0.6253], ["Si", 0.1646, 0.3324, 0.6259], ["Si", 0.3308, 0.6667, 0.6279], ["Si", 0.3341, 0.1665, 0.6172], ["Si", 0.504, 0.4985, 0.6273], ["Si", 0.6661, 0.831, 0.6271], ["Si", 0.4989, 0.9994, 0.6268], ["Si", 0.6712, 0.3328, 0.6267], ["Si", 0.8351, 0.6682, 0.6269], ["Si", 0.8345, 0.1663, 0.626], ["C", 0.1677, 0.6693, 0.6114], ["C", 0.3331, 0.9993, 0.6103], ["C", 0.1663, 0.1662, 0.6109], ["C", 0.3352, 0.4998, 0.6135], ["C", 0.4997, 0.8324, 0.6129], ["C", 0.5027, 0.3323, 0.6114], ["C", 0.6677, 0.6661, 0.6121], ["C", 0.8325, 0.9986, 0.6118], ["C", 0.6667, 0.1652, 0.6125], ["C", 0.835, 0.5013, 0.6122], ["C", 0.9995, 0.8336, 0.6114], ["C", 0.9998, 0.3341, 0.6113], ["Si", 0.1665, 0.6668, 0.5688], ["Si", 0.3334, 0.9992, 0.5673], ["Si", 0.1659, 0.1665, 0.5675], ["Si", 0.3339, 0.5008, 0.5696], ["Si", 0.5001, 0.8329, 0.5694], ["Si", 0.5012, 0.3338, 0.5678], ["Si", 0.6667, 0.6668, 0.5691], ["Si", 0.8326, 0.9991, 0.5688], ["Si", 0.6671, 0.1664, 0.5691], ["Si", 0.8341, 0.5003, 0.5691], ["Si", 0.9989, 0.8324, 0.5685], ["Si", 0.9998, 0.334, 0.5688], ["C", 0.1667, 0.5, 0.5543], ["C", 0.3333, 0.8333, 0.5543], ["C", 0.1667, 1.0, 0.5543], ["C", 0.3333, 0.3333, 0.5543], ["C", 0.5, 0.6667, 0.5543], ["C", 0.5, 0.1667, 0.5543], ["C", 0.6667, 0.5, 0.5543], ["C", 0.8333, 0.8333, 0.5543], ["C", 0.6667, 1.0, 0.5543], ["C", 0.8333, 0.3333, 0.5543], ["C", 0.0, 0.6667, 0.5543], ["C", 0.0, 0.1667, 0.5543], ["Si", 0.1667, 0.5, 0.511], ["Si", 0.3333, 0.8333, 0.511], ["Si", 0.1667, 1.0, 0.511], ["Si", 0.3333, 0.3333, 0.511], ["Si", 0.5, 0.6667, 0.511], ["Si", 0.5, 0.1667, 0.511], ["Si", 0.6667, 0.5, 0.511], ["Si", 0.8333, 0.8333, 0.511], ["Si", 0.6667, 1.0, 0.511], ["Si", 0.8333, 0.3333, 0.511], ["Si", 0.0, 0.6667, 0.511], ["Si", 0.0, 0.1667, 0.511], ["C", 0.1667, 0.6667, 0.4966], ["C", 0.3333, 0.0, 0.4966], ["C", 0.1667, 0.1667, 0.4966], ["C", 0.3333, 0.5, 0.4966], ["C", 0.5, 0.8333, 0.4966], ["C", 0.5, 0.3333, 0.4966], ["C", 0.6667, 0.6667, 0.4966], ["C", 0.8333, 0.0, 0.4966], ["C", 0.6667, 0.1667, 0.4966], ["C", 0.8333, 0.5, 0.4966], ["C", 0.0, 0.8333, 0.4966], ["C", 0.0, 0.3333, 0.4966], ["Si", 0.1667, 0.6667, 0.4535], ["Si", 0.3333, 0.0, 0.4535], ["Si", 0.1667, 0.1667, 0.4535], ["Si", 0.3333, 0.5, 0.4535], ["Si", 0.5, 0.8333, 0.4535], ["Si", 0.5, 0.3333, 0.4535], ["Si", 0.6667, 0.6667, 0.4535], ["Si", 0.8333, 0.0, 0.4535], ["Si", 0.6667, 0.1667, 0.4535], ["Si", 0.8333, 0.5, 0.4535], ["Si", 0.0, 0.8333, 0.4535], ["Si", 0.0, 0.3333, 0.4535], ["C", 1.0, 0.5, 0.4392], ["C", 0.1667, 0.8333, 0.4392], ["C", 0.0, 0.0, 0.4392], ["C", 0.1667, 0.3333, 0.4392], ["C", 0.3333, 0.6667, 0.4392], ["C", 0.3333, 0.1667, 0.4392], ["C", 0.5, 0.5, 0.4392], ["C", 0.6667, 0.8333, 0.4392], ["C", 0.5, 1.0, 0.4392], ["C", 0.6667, 0.3333, 0.4392], ["C", 0.8333, 0.6667, 0.4392], ["C", 0.8333, 0.1667, 0.4392], ["Si", 1.0, 0.5, 0.396], ["Si", 0.1667, 0.8333, 0.396], ["Si", 0.0, 0.0, 0.396], ["Si", 0.1667, 0.3333, 0.396], ["Si", 0.3333, 0.6667, 0.396], ["Si", 0.3333, 0.1667, 0.396], ["Si", 0.5, 0.5, 0.396], ["Si", 0.6667, 0.8333, 0.396], ["Si", 0.5, 1.0, 0.396], ["Si", 0.6667, 0.3333, 0.396], ["Si", 0.8333, 0.6667, 0.396], ["Si", 0.8333, 0.1667, 0.396], ["C", 0.1667, 0.6667, 0.3816], ["C", 0.3333, 0.0, 0.3816], ["C", 0.1667, 0.1667, 0.3816], ["C", 0.3333, 0.5, 0.3816], ["C", 0.5, 0.8333, 0.3816], ["C", 0.5, 0.3333, 0.3816], ["C", 0.6667, 0.6667, 0.3816], ["C", 0.8333, 0.0, 0.3816], ["C", 0.6667, 0.1667, 0.3816], ["C", 0.8333, 0.5, 0.3816], ["C", 0.0, 0.8333, 0.3816], ["C", 0.0, 0.3333, 0.3816], ["H", 0.1667, 0.6667, 0.3571], ["H", 0.3333, 0.0, 0.3571], ["H", 0.1667, 0.1667, 0.3571], ["H", 0.3333, 0.5, 0.3571], ["H", 0.5, 0.8333, 0.3571], ["H", 0.5, 0.3333, 0.3571], ["H", 0.6667, 0.6667, 0.3571], ["H", 0.8333, 0.0, 0.3571], ["H", 0.6667, 0.1667, 0.3571], ["H", 0.8333, 0.5, 0.3571], ["H", 0.0, 0.8333, 0.3571], ["H", 0.0, 0.3333, 0.3571], ["Si", 0.9943, 0.4961, 0.0004], ["Si", 0.1658, 0.8373, 0.0001], ["Si", 0.9992, 0.9972, 0.0007], ["Si", 0.1671, 0.3338, 1.0], ["Si", 0.331, 0.6687, 0.0008], ["Si", 0.3343, 0.1714, 0.9982], ["Si", 0.5007, 0.5018, 0.0004], ["Si", 0.6679, 0.8322, 0.0012], ["Si", 0.5002, 0.0021, 0.9996], ["Si", 0.6655, 0.3311, 0.0009], ["Si", 0.8316, 0.665, 0.0014], ["Si", 0.8314, 0.161, 0.9996], ["C", 0.1632, 0.6663, 0.0138], ["C", 0.3349, 0.0036, 0.0136], ["C", 0.1658, 0.1663, 0.0136], ["C", 0.3332, 0.5018, 0.0141], ["C", 0.5, 0.8342, 0.0137], ["C", 0.5001, 0.3347, 0.0141], ["C", 0.6655, 0.666, 0.0155], ["C", 0.8335, 0.9984, 0.015], ["C", 0.6667, 0.1648, 0.0143], ["C", 0.8316, 0.4987, 0.0149], ["C", 0.9985, 0.8319, 0.0152], ["C", 0.9984, 0.3308, 0.0138], ["Si", 0.1656, 0.6664, 0.0573], ["Si", 0.3339, 0.0013, 0.057], ["Si", 0.1665, 0.1664, 0.0571], ["Si", 0.3333, 0.5004, 0.0574], ["Si", 0.5, 0.8335, 0.0574], ["Si", 0.4999, 0.3334, 0.0573], ["Si", 0.6663, 0.6664, 0.058], ["Si", 0.8336, 0.9998, 0.0578], ["Si", 0.6664, 0.1659, 0.0574], ["Si", 0.8331, 0.4998, 0.0578], ["Si", 0.9997, 0.833, 0.0578], ["Si", 0.9995, 0.3324, 0.0572], ["C", 0.1667, 0.5, 0.0718], ["C", 0.3333, 0.8333, 0.0718], ["C", 0.1667, 1.0, 0.0718], ["C", 0.3333, 0.3333, 0.0718], ["C", 0.5, 0.6667, 0.0718], ["C", 0.5, 0.1667, 0.0718], ["C", 0.6667, 0.5, 0.0718], ["C", 0.8333, 0.8333, 0.0718], ["C", 0.6667, 1.0, 0.0718], ["C", 0.8333, 0.3333, 0.0718], ["C", 0.0, 0.6667, 0.0718], ["C", 0.0, 0.1667, 0.0718], ["Si", 0.1667, 0.5, 0.115], ["Si", 0.3333, 0.8333, 0.115], ["Si", 0.1667, 1.0, 0.115], ["Si", 0.3333, 0.3333, 0.115], ["Si", 0.5, 0.6667, 0.115], ["Si", 0.5, 0.1667, 0.115], ["Si", 0.6667, 0.5, 0.115], ["Si", 0.8333, 0.8333, 0.115], ["Si", 0.6667, 1.0, 0.115], ["Si", 0.8333, 0.3333, 0.115], ["Si", 0.0, 0.6667, 0.115], ["Si", 0.0, 0.1667, 0.115], ["C", 0.1667, 0.6667, 0.1294], ["C", 0.3333, 0.0, 0.1294], ["C", 0.1667, 0.1667, 0.1294], ["C", 0.3333, 0.5, 0.1294], ["C", 0.5, 0.8333, 0.1294], ["C", 0.5, 0.3333, 0.1294], ["C", 0.6667, 0.6667, 0.1294], ["C", 0.8333, 0.0, 0.1294], ["C", 0.6667, 0.1667, 0.1294], ["C", 0.8333, 0.5, 0.1294], ["C", 0.0, 0.8333, 0.1294], ["C", 0.0, 0.3333, 0.1294], ["Si", 0.1667, 0.6667, 0.1726], ["Si", 0.3333, 0.0, 0.1726], ["Si", 0.1667, 0.1667, 0.1726], ["Si", 0.3333, 0.5, 0.1726], ["Si", 0.5, 0.8333, 0.1726], ["Si", 0.5, 0.3333, 0.1726], ["Si", 0.6667, 0.6667, 0.1726], ["Si", 0.8333, 0.0, 0.1726], ["Si", 0.6667, 0.1667, 0.1726], ["Si", 0.8333, 0.5, 0.1726], ["Si", 0.0, 0.8333, 0.1726], ["Si", 0.0, 0.3333, 0.1726], ["C", 1.0, 0.5, 0.1868], ["C", 0.1667, 0.8333, 0.1868], ["C", 0.0, 0.0, 0.1868], ["C", 0.1667, 0.3333, 0.1868], ["C", 0.3333, 0.6667, 0.1868], ["C", 0.3333, 0.1667, 0.1868], ["C", 0.5, 0.5, 0.1868], ["C", 0.6667, 0.8333, 0.1868], ["C", 0.5, 1.0, 0.1868], ["C", 0.6667, 0.3333, 0.1868], ["C", 0.8333, 0.6667, 0.1868], ["C", 0.8333, 0.1667, 0.1868], ["Si", 1.0, 0.5, 0.2301], ["Si", 0.1667, 0.8333, 0.2301], ["Si", 0.0, 0.0, 0.2301], ["Si", 0.1667, 0.3333, 0.2301], ["Si", 0.3333, 0.6667, 0.2301], ["Si", 0.3333, 0.1667, 0.2301], ["Si", 0.5, 0.5, 0.2301], ["Si", 0.6667, 0.8333, 0.2301], ["Si", 0.5, 1.0, 0.2301], ["Si", 0.6667, 0.3333, 0.2301], ["Si", 0.8333, 0.6667, 0.2301], ["Si", 0.8333, 0.1667, 0.2301], ["C", 0.1667, 0.6667, 0.2445], ["C", 0.3333, 0.0, 0.2445], ["C", 0.1667, 0.1667, 0.2445], ["C", 0.3333, 0.5, 0.2445], ["C", 0.5, 0.8333, 0.2445], ["C", 0.5, 0.3333, 0.2445], ["C", 0.6667, 0.6667, 0.2445], ["C", 0.8333, 0.0, 0.2445], ["C", 0.6667, 0.1667, 0.2445], ["C", 0.8333, 0.5, 0.2445], ["C", 0.0, 0.8333, 0.2445], ["C", 0.0, 0.3333, 0.2445], ["H", 0.1667, 0.6667, 0.2689], ["H", 0.3333, 0.0, 0.2689], ["H", 0.1667, 0.1667, 0.2689], ["H", 0.3333, 0.5, 0.2689], ["H", 0.5, 0.8333, 0.2689], ["H", 0.5, 0.3333, 0.2689], ["H", 0.6667, 0.6667, 0.2689], ["H", 0.8333, 0.0, 0.2689], ["H", 0.6667, 0.1667, 0.2689], ["H", 0.8333, 0.5, 0.2689], ["H", 0.0, 0.8333, 0.2689], ["H", 0.0, 0.3333, 0.2689], ["Be", 0.0456, 0.6355, 0.73], ["O", 0.84, 0.7893, 0.8002], ["O", 0.0188, 0.5115, 0.6634], ["Be", 0.7193, 0.8203, 0.905], ["O", 0.7709, 0.3451, 0.8414], ["O", 0.3372, 0.1785, 0.7278], ["O", 0.7847, 0.7291, 0.8577], ["O", 0.4689, 0.9945, 0.6626], ["O", 0.8082, 0.4182, 0.7788], ["Hf", 0.7643, 0.2815, 0.7445], ["O", 0.8026, 0.5063, 0.9125], ["O", 0.2198, 0.7625, 0.8159], ["Be", 0.3325, 0.6911, 0.7316], ["Be", 0.1611, 0.5824, 0.6806], ["Be", 0.2333, 0.0121, 0.7208], ["Be", 0.6391, 0.7292, 0.8585], ["O", 0.1954, 0.1873, 0.9015], ["O", 0.8471, 0.6789, 0.6649], ["O", 0.1612, 0.5939, 0.7176], ["Be", 0.9236, 0.3625, 0.8499], ["Be", 0.4576, 0.7999, 0.8856], ["Hf", 0.9728, 0.84, 0.8374], ["Hf", 0.6562, 0.7954, 0.7082], ["O", 0.9296, 0.627, 0.8172], ["O", 0.9274, 0.2217, 0.8579], ["O", 0.4933, 0.9886, 0.9615], ["Hf", 0.819, 0.9618, 0.7771], ["O", 0.1346, 0.6362, 0.9059], ["O", 0.1717, 0.8606, 0.6625], ["O", 0.6715, 0.3202, 0.964], ["O", 0.2721, 0.3339, 0.8441], ["O", 0.494, 0.8231, 0.718], ["O", 0.8775, 0.5624, 0.7244], ["Be", 0.3024, 0.6801, 0.8263], ["O", 0.0267, 0.0137, 0.7626], ["O", 0.1462, 0.306, 0.662], ["O", 0.3457, 0.3712, 0.7772], ["Hf", 0.3557, 0.3461, 0.9298], ["O", 0.5986, 0.7993, 0.883], ["Be", 0.0958, 0.4137, 0.7322], ["O", 0.321, 0.9356, 0.7142], ["O", 0.3296, 0.7323, 0.8614], ["O", 0.0074, 0.001, 0.6628], ["O", 0.3217, 0.6813, 0.9624], ["O", 0.981, 0.3262, 0.9147], ["O", 0.6379, 0.1668, 0.9052], ["O", 0.0994, 0.4087, 0.7689], ["Be", 0.6288, 0.9464, 0.8148], ["O", 0.6794, 0.3441, 0.6636], ["Be", 0.2733, 0.8607, 0.852], ["Be", 0.0473, 0.889, 0.6777], ["Be", 0.4879, 0.1883, 0.7294], ["O", 0.4671, 0.2646, 0.8368], ["Hf", 0.3819, 0.3959, 0.7316], ["O", 0.3716, 0.5842, 0.7489], ["O", 0.8339, 0.9786, 0.9148], ["O", 0.0997, 0.7793, 0.8625], ["Be", 0.5362, 0.0321, 0.9253], ["O", 0.0695, 0.7181, 0.7617], ["O", 0.824, 0.1345, 0.9623], ["O", 0.9808, 0.4784, 0.9627], ["Hf", 0.5721, 0.1696, 0.8569], ["Be", 0.0747, 0.7389, 0.8979], ["O", 0.0676, 0.5143, 0.8495], ["O", 0.5609, 0.1021, 0.7419], ["Be", 0.9298, 0.1093, 0.8343], ["O", 0.1826, 0.3344, 0.7191], ["Hf", 0.4428, 0.4323, 0.8178], ["Be", 0.1791, 0.6041, 0.8744], ["Hf", 0.9887, 0.1819, 0.692], ["Be", 0.0648, 0.6439, 0.8326], ["Be", 0.2648, 0.4867, 0.7766], ["O", 0.3392, 0.1973, 0.9615], ["O", 0.6862, 0.8285, 0.9634], ["O", 0.5963, 0.8515, 0.7839], ["O", 0.0095, 0.0346, 0.8593], ["O", 0.3089, 0.663, 0.6646], ["O", 0.1618, 0.8538, 0.9635], ["Hf", 0.6988, 0.5008, 0.6908], ["Be", 0.6642, 0.6675, 0.9528], ["O", 0.3013, 0.4881, 0.9103], ["O", 0.8411, 0.1602, 0.663], ["O", 0.7826, 0.9811, 0.823], ["O", 0.3486, 0.0208, 0.8657], ["O", 0.612, 0.3464, 0.7257], ["Hf", 0.2527, 0.1488, 0.8562], ["Be", 0.8311, 0.9871, 0.9511], ["O", 0.8307, 0.163, 0.7707], ["O", 0.5584, 0.0152, 0.833], ["O", 0.702, 0.6714, 0.9173], ["O", 0.8496, 0.9927, 0.718], ["Be", 0.1058, 0.0886, 0.7917], ["O", 0.529, 0.4845, 0.6632], ["Be", 0.7091, 0.6605, 0.8209], ["O", 0.5745, 0.5746, 0.7158], ["Be", 0.9556, 0.9251, 0.7324], ["O", 0.8036, 0.7761, 0.7438], ["O", 0.6668, 0.822, 0.6643], ["O", 0.9977, 0.7975, 0.9175], ["Be", 0.0552, 0.8881, 0.947], ["O", 0.5121, 0.3808, 0.9019], ["O", 0.3462, 0.7985, 0.7615], ["Be", 0.2121, 0.7698, 0.7797], ["Be", 0.4372, 0.7249, 0.7764], ["Hf", 0.1606, 0.5032, 0.9351], ["O", 0.8125, 0.6619, 0.9643], ["Hf", 0.8546, 0.6336, 0.769], ["Be", 0.6596, 0.5108, 0.9051], ["O", 0.9846, 0.9801, 0.9626], ["O", 0.1589, 0.0212, 0.8171], ["O", 0.0719, 0.9238, 0.7117], ["O", 0.5129, 0.5206, 0.9625], ["Be", 0.3932, 0.8329, 0.9464], ["Be", 0.8522, 0.6655, 0.9284], ["Be", 0.9917, 0.2612, 0.7817], ["Hf", 0.8003, 0.3343, 0.9313], ["Be", 0.7832, 0.4538, 0.8142], ["O", 0.6685, 0.5121, 0.8048], ["Be", 0.4466, 0.9336, 0.7344], ["Be", 0.3279, 0.9153, 0.6798], ["O", 0.1838, 0.3527, 0.9625], ["Hf", 0.9914, 0.1556, 0.8949], ["O", 0.3393, 0.6004, 0.8033], ["O", 0.5578, 0.6378, 0.832], ["O", 0.4386, 0.8763, 0.9134], ["O", 0.0251, 0.1673, 0.8039], ["O", 0.9334, 0.3102, 0.7183]]}, "definitions": "The barrier for holes is the channel's valence edge less the insulator's, and that for electrons is the insulator's conduction edge less the channel's. By our own rule, the glass's valence edge passes over one filled level for every 20 anions, which in oxides usually puts it 0.2 to 0.7 eV under the highest, and with nitrogen can put it further. Its conduction edge passes over up to as many empty levels that are spread over fewer than ten atoms.", "run_times": ["r²SCAN and HSE06 on the channel's crystal (8 atoms): 8 s on 16 vCPUs (Intel Xeon).", "melt, quench and vibrations of the glass with PET-MAD, 6 runs (124 atoms): 1,548 to 3,564 s each on 4 vCPUs (AMD EPYC, Intel Xeon).", "r²SCAN relaxation of the glass in the DFT code, 6 runs (124 atoms): 141 to 421 s each on 16 vCPUs (AMD EPYC, Intel Xeon).", "levels of the glass in the DFT code, once with HSE06 and twice with dielectric-dependent PBE0, 6 runs (124 atoms): 295 to 444 s each on 16 vCPUs (AMD EPYC).", "melt and quench of the insulator on the channel with PET-MAD, 10 runs (295 atoms): 850 to 1,586 s each on 16 vCPUs (AMD EPYC, Intel Xeon).", "r²SCAN relaxation of the stack in the DFT code, 10 runs (391 atoms): 220 to 431 s each on 16 vCPUs (AMD EPYC, Intel Xeon)."]}